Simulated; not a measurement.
{"formula": "AgTiF6", "space_group": "P-1", "property": "phonon spectrum", "method": {"name": "harmonic phonons by finite displacements in r²SCAN", "program": "The DFT code for the forces and phonopy 4.13 for the interpolation, with our own scripts for the force constants and sums", "known_error": "In our tests of r²SCAN on magnetic insulators, mostly with a U, the highest optical frequency at Γ, without any longitudinal shift, was typically 1% from the measured one and at worst 35% (17 crystals), and the entropy, which lacks the spins' part, up to 22% too low (4)."}, "notes": ["The force constants are from frozen waves at 20 distinct wavevectors, on a superlattice that is at least 11 Å across.", "The LO–TO splitting is from Born charges and ε∞ found by perturbation theory with PBEsol+U, on the crystal as relaxed in PBEsol+U, with a U of 5 eV on Ag, so the longitudinal modes and the highest frequency are less sure than the rest.", "The optical frequencies at Γ are without the shift of the longitudinal modes.", "The sums over the modes are given whether or not the crystal survives to each temperature, and leave out anharmonicity, thermal expansion and the spins' part.", "An instability between the calculated wavevectors could be missed, as could a weak one to a uniform strain.", "The Debye temperature is that of a Debye spectrum with the same mean frequency, and can lie far from the usual one, which rests on the sound waves.", "Wavevectors q are in the reciprocal axes of the conventional cell.", "The remaining notes are on the crystal's structure and ground state.", "r²SCAN can choose the wrong magnetic order, or give one to a crystal that really has none."], "caution": "Some of these results are doubtful; see the notes after them.", "structure": {"cell": {"a": 5.07, "b": 5.2, "c": 5.788, "alpha": 93.59, "beta": 116.8, "gamma": 119.23}, "sites": [["Ag", "1a", 0, 0, 0], ["Ti", "1g", 0, 0.5, 0.5], ["F", "2i", 0.1271, 0.3988, 0.2635], ["F", "2i", 0.1506, 0.2946, 0.7118], ["F", "2i", 0.474, 0.8818, 0.7291]], "relaxed_in": "r²SCAN", "starting_structure": "a measured one from the Crystallography Open Database"}, "values": {"has_imaginary_modes": false, "highest_frequency_cm-1": 729, "optical_frequencies_at_gamma_cm-1": [92, 95, 118, 131, 150, 159, 187, 188, 226, 269, 270, 281, 296, 350, 362, 379, 468, 471, 499, 605, 629], "highest_longitudinal_frequency_at_gamma_cm-1": 729, "frequencies_at_zone_boundary_cm-1": {"q = (0, 1/2, 1/2)": [27, 30, 76, 86, 93, 113, 139, 151, 160, 166, 199, 235, 258, 270, 276, 298, 356, 379, 383, 472, 480, 552, 620, 661], "q = (1/2, 1/2, 0)": [48, 70, 72, 84, 92, 123, 125, 154, 160, 179, 183, 222, 258, 268, 292, 310, 326, 335, 416, 460, 496, 548, 631, 690], "q = (1/2, 0, 1/2)": [50, 68, 84, 86, 100, 121, 123, 152, 174, 178, 185, 221, 261, 269, 289, 308, 327, 346, 415, 461, 515, 572, 626, 642], "q = (0, 0, 1/2)": [54, 69, 72, 83, 106, 113, 130, 149, 160, 172, 213, 230, 263, 276, 291, 305, 320, 329, 408, 463, 502, 553, 630, 695], "q = (1/2, 0, 0)": [57, 66, 72, 106, 110, 115, 120, 144, 148, 165, 183, 235, 242, 279, 282, 300, 364, 387, 467, 478, 486, 535, 615, 630], "q = (0, 1/2, 0)": [57, 69, 77, 88, 110, 114, 129, 141, 165, 168, 212, 221, 263, 270, 300, 304, 316, 334, 418, 463, 503, 561, 628, 666], "q = (1/2, 1/2, 1/2)": [58, 66, 70, 88, 114, 118, 121, 143, 154, 171, 181, 235, 240, 281, 282, 298, 371, 377, 464, 473, 493, 540, 616, 631]}, "dispersion_cm-1": {"(ζ, 0, 0)": {"ζ = 0": [0, 0, 0, 92, 106, 118, 131, 159, 165, 187, 191, 232, 269, 278, 281, 296, 356, 363, 379, 471, 499, 590, 629, 662], "ζ = 1/8*": [14, 21, 47, 94, 106, 116, 133, 156, 158, 186, 199, 229, 265, 278, 282, 300, 339, 359, 399, 471, 499, 590, 628, 652], "ζ = 1/4": [31, 42, 81, 97, 103, 116, 133, 144, 158, 180, 205, 217, 260, 279, 283, 310, 328, 365, 422, 474, 496, 581, 626, 635], "ζ = 3/8*": [49, 58, 76, 101, 110, 116, 129, 140, 163, 166, 184, 224, 251, 281, 282, 304, 355, 374, 449, 477, 488, 556, 620, 629], "ζ = 1/2": [57, 66, 72, 106, 110, 115, 120, 144, 148, 165, 183, 235, 242, 279, 282, 300, 364, 387, 467, 478, 486, 535, 615, 630]}, "(0, ζ, 0)": {"ζ = 0": [0, 0, 0, 92, 115, 118, 131, 153, 163, 187, 188, 237, 269, 272, 281, 296, 352, 368, 379, 471, 499, 566, 629, 678], "ζ = 1/8*": [22, 24, 31, 93, 109, 119, 131, 155, 160, 182, 195, 237, 268, 270, 283, 297, 348, 357, 391, 470, 499, 565, 628, 674], "ζ = 1/4": [42, 45, 58, 89, 105, 122, 128, 154, 155, 180, 200, 235, 265, 268, 286, 301, 337, 344, 405, 468, 501, 563, 628, 667], "ζ = 3/8*": [54, 64, 72, 84, 109, 119, 126, 147, 159, 174, 207, 228, 263, 269, 293, 303, 325, 336, 415, 465, 503, 561, 628, 666], "ζ = 1/2": [57, 69, 77, 88, 110, 114, 129, 141, 165, 168, 212, 221, 263, 270, 300, 304, 316, 334, 418, 463, 503, 561, 628, 666]}, "(0, 0, ζ)": {"ζ = 0": [0, 0, 0, 92, 102, 118, 142, 151, 160, 187, 190, 250, 269, 270, 281, 296, 350, 363, 379, 470, 499, 550, 629, 700], "ζ = 1/8*": [22, 24, 35, 93, 104, 112, 141, 151, 158, 186, 194, 248, 269, 270, 283, 296, 344, 353, 393, 466, 499, 551, 629, 699], "ζ = 1/4*": [40, 45, 65, 92, 99, 110, 138, 152, 156, 183, 201, 242, 266, 272, 287, 296, 332, 343, 407, 461, 501, 552, 629, 697], "ζ = 3/8*": [51, 62, 74, 90, 95, 115, 133, 151, 157, 177, 209, 235, 264, 275, 290, 300, 324, 333, 409, 461, 502, 553, 629, 696], "ζ = 1/2": [54, 69, 72, 83, 106, 113, 130, 149, 160, 172, 213, 230, 263, 276, 291, 305, 320, 329, 408, 463, 502, 553, 630, 695]}}, "density_of_states": {"bin_width_cm-1": 40, "percent_of_modes": [2, 10, 13, 11, 9, 6, 9, 9, 5, 3, 3, 5, 4, 2, 2, 5, 2, 1, 0]}, "mean_frequency_cm-1": 274, "mean_frequency_by_element_cm-1": {"Ag": 143, "Ti": 345, "F": 283}, "debye_temperature_of_the_mean_frequency_K": 525, "widest_gap_cm-1": 0, "zero_point_energy_meV_per_atom": 50.9, "vibrational_free_energy_meV_per_atom": {"50 K": 50, "100 K": 47, "200 K": 33, "298 K": 10, "600 K": -100, "1000 K": -304}, "vibrational_entropy_J_per_K_mol_atoms": {"50 K": 3.0, "100 K": 8.7, "200 K": 18.8, "298 K": 26.6, "600 K": 42.3, "1000 K": 54.7}, "isochoric_heat_capacity_J_per_K_mol_atoms": {"50 K": 5.3, "100 K": 11.2, "200 K": 17.9, "298 K": 20.9, "600 K": 23.8, "1000 K": 24.5}, "isochoric_specific_heat_at_298_K_J_per_g_K": 0.621, "mean_on_site_force_constant_N_per_m": {"Ag": 201, "Ti": 448, "F": 124}, "rms_displacement_along_one_axis_at_298_K_Å": null, "rms_displacement_along_one_axis_at_0_K_Å": null, "rms_displacement_by_axis_at_298_K_Å": null}, "ground_state": {"method": "r²SCAN", "program": "dft", "energy_above_hull_meV_per_atom": 0, "magnetic_order": "antiferromagnetic"}, "notes_on_the_results": {"notes": ["No mode is imaginary at the wavevectors that were calculated. Between them the interpolation dips to 20i cm⁻¹ in a few modes, which is probably its own error. Calculated directly at q = (0, 1/6, −1/6), where it gave 16i, the lowest mode is 15 cm⁻¹.", "The zone's boundary is listed only where a wave doubles the cell. The softest mode there has 45% of its kinetic energy on Ag, 36% on F and 19% on Ti, and moves the atoms mostly along a.", "The spectrum has no gap wider than 6 cm⁻¹.", "The displacements are unsettled and may be far off, and the sums at 50 to 200 K are less sure than the rest, since they rest on the longest waves, which the interpolation makes too soft.", "The forces are those of its calculated antiferromagnetic order at 0 K.", "The dispersion's lines are in the reciprocal axes of the conventional cell, and run from Γ up to the wave that doubles the primitive cell. A point with * is interpolated, which is least sure for the lowest branches, and can make a real mode imaginary. At ζ = 0 the longitudinal modes have their shift for that direction. Here the interpolation may well make the lowest modes too soft.", "The remaining notes are on the crystal's structure and ground state.", "Without a U, the gap in r²SCAN of a compound with moments on an open d shell can be several times too narrow."]}, "run_times": {"this_property": ["r²SCAN single point, 283 runs (spin-polarised): from 17 s (16 atoms, 128 k-points) to 4.0 min (64 atoms, 32 k-points) on 16 vCPUs, summing to 5.9 h.", "PBEsol+U single point, 4 runs (16 atoms, spin-polarised): from 9 s (24 k-points, light settings) to 15 s (48 k-points) on 4 vCPUs (AMD EPYC), summing to 49 s.", "PBEsol+U single point (16 atoms, 168 k-points, spin-polarised): 15 s on 16 vCPUs (AMD EPYC).", "PBEsol+U search for the lowest filling of the orbitals, 2 runs (16 atoms, 18 k-points, spin-polarised, light settings): 10 to 13 s each on 4 vCPUs (AMD EPYC).", "PBEsol+U relaxation (16 atoms, 48 k-points, spin-polarised, 8 steps): 17 s on 16 vCPUs (AMD EPYC).", "PBEsol+U single point with band energies, 3 runs (16 atoms, 168 k-points, spin-polarised): from 14 s (bands at 30 k-points) to 21 s (bands at 145 k-points) on 16 vCPUs (AMD EPYC), summing to 54 s.", "PBEsol+U DFPT permittivity and Born charges with their ground state (16 atoms, 75 k-points, 144-point k-mesh for the field's response in a reduced basis, spin-polarised): 3.1 min on 16 vCPUs (AMD EPYC).", "phonopy, phonon spectrum and thermal properties from given force constants (8 atoms): 4 s on 4 vCPUs (Intel Xeon).", "phonopy, phonon density of states from given force constants (8 atoms): 3 s on 4 vCPUs (Intel Xeon).", "phonopy, phonon dispersion from given force constants (8 atoms): 1 s on 4 vCPUs (Intel Xeon).", "Together these used 96 vCPU-hours."]}}